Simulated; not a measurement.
{"formula": "PtAgZn6", "space_group": "P-6m2", "property": "relaxed structure and formation energy", "method": {"name": "r²SCAN", "program": "dft", "known_error": "On alloys and other crystals with few anions or none in our tests, it missed measured formation enthalpies by 0.05 eV per atom and volumes by 1.5% on average. Its competing phases and elements may have used any of our builds. Put on one zero, their energies agreed within 0.13 meV per atom in nine of ten, but about one magnetic run in fifty ended in another state."}, "notes": ["A learned potential took the relaxation's first steps, and DFT finished it. No distortion of lower symmetry was looked for, except any that an order of spins or orbitals brings, so the crystal may be unstable against one.", "The values with spin–orbit coupling rest on a further run, with no atom moved. All the others leave it out.", "The hull is built from a list of measured and predicted phases of these elements, in the same method. Most of those were relaxed by a learned potential and then loosely by DFT, which in a few left the potential's cell as it was.", "In our tests the cohesive energies of 22 transition metals missed by 0.4 eV per atom on average, and a compound carries its elements' errors in proportion.", "The states at the Fermi level are averaged over about 0.1 eV.", "A label such as Zn1 counts that element's sites, in the structure's order.", "The formation energy is relative to fcc Pt, fcc Ag and hcp Zn.", "Our list of phases has no other structure of this formula, so none was compared."], "values": {"formation_energy_eV_per_atom": -0.207, "energy_above_hull_meV_per_atom": 48, "cohesive_energy_eV_per_atom": 2.38, "band_gap_eV": 0.0, "states_at_fermi_level_per_eV_per_atom": 0.27, "unenhanced_sommerfeld_coefficient_mJ_per_K2_per_mol_of_atoms": 0.64, "density_g_per_cm3": 10.08, "volume_Å3_per_atom": 14.32, "magnetic_order": "none", "formation_energy_with_spin_orbit_eV_per_atom": -0.198, "band_gap_with_spin_orbit_eV": 0.0, "states_at_fermi_level_with_spin_orbit_per_eV_per_atom": 0.28, "dimensions_of_bonding": 3, "is_polar": false, "nearest_neighbours_Å": {"Zn–Zn": 2.71, "Ag–Zn": 2.72, "Pt–Zn": 2.72}, "neighbours": {"Pt": "12 Zn (6 at 2.72 and 6 at 2.73 Å) [anticuboctahedron]", "Ag": "12 Zn (6 at 2.72 and 6 at 2.73 Å) [anticuboctahedron]", "Zn1": "8 Zn (2 at 2.71, 4 at 2.72 and 2 at 2.75 Å), 2 Ag at 2.72 Å and 2 Pt at 2.73 Å [anticuboctahedron]", "Zn2": "2 Pt at 2.72 Å, 8 Zn (4 at 2.72, 2 at 2.73 and 2 at 2.74 Å) and 2 Ag at 2.73 Å [anticuboctahedron]"}, "shortest_distances_of_other_pairs_Å": {"Pt–Ag": 3.85}, "lowest_mixture_of_other_formulas": [{"formula": "Pt2Zn11", "space_group": "I-43m", "share_of_atoms": 0.812, "formation_energy_eV_per_atom": -0.306, "structure_is_by_analogy": true}, {"formula": "Ag2Zn", "space_group": "P-62m", "share_of_atoms": 0.188, "formation_energy_eV_per_atom": -0.038, "structure_is_from": "Alexandria"}], "energy_above_that_mixture_meV_per_atom": 48}, "structure": {"cell": {"a": 5.466, "c": 4.428}, "sites": [["Pt", "1a", 0, 0, 0], ["Ag", "1d", "1/3", "2/3", 0.5], ["Zn", "3j", 0.5011, 0.4989, 0], ["Zn", "3k", 0.8338, 0.1662, 0.5]], "relaxed_in": "r²SCAN", "before_relaxation": {"source": "a calculated one from the Alexandria database", "space_group": "P-6m2", "cell": {"a": 5.555, "c": 4.47}, "sites": [["Pt", "1a", 0, 0, 0], ["Ag", "1d", "1/3", "2/3", 0.5], ["Zn", "3j", 0.5009, 0.4991, 0], ["Zn", "3k", 0.8333, 0.1667, 0.5]]}}, "notes_on_the_results": {"notes": ["No lower state came from starting with parallel or opposed spins."]}, "run_times": {"relaxation_and_ground_state": ["The learned potential PET-MAD, first guess at the structure, which DFT may not use (8 atoms): 13 s on 4 vCPUs (AMD EPYC).", "r²SCAN single point, 8 runs: from 8 s (8 atoms, 392 k-points, light settings) to 27 s (16 atoms, 196 k-points, spin-polarised, light settings) on 4 vCPUs (AMD EPYC), summing to 1.8 min.", "r²SCAN single point, 2 runs (16 atoms, 192 k-points, spin-polarised, light settings): 18 to 19 s each on 16 vCPUs (AMD EPYC).", "r²SCAN relaxation (8 atoms, 441 k-points, 4 steps): 16 s on 4 vCPUs (AMD EPYC).", "r²SCAN single point with band energies (8 atoms, 441 k-points, bands at 166 k-points): 23 s on 4 vCPUs (AMD EPYC).", "r²SCAN single point with density of states (8 atoms, 189 k-points, 1,512-point k-mesh for the density of states): 16 s on 4 vCPUs (AMD EPYC).", "r²SCAN+SOC single point with density of states (8 atoms, 189 k-points, 1,512-point k-mesh for the density of states): 16 s on 16 vCPUs (AMD EPYC).", "Together these used 26 vCPU-minutes."]}}